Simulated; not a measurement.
{"formula": "TlLa2FeO6", "space_group": "P2_1/c", "property": "electric field gradients and quadrupole couplings", "method": {"name": "r²SCAN+U (U = 2.5 eV on Fe)", "program": "dft", "known_error": "In our tests on 74 crystals, none a known magnet or with a U, 83 quadrupole couplings lay typically 10% from the measured ones, but small ones can be far off, and in four salts with nearly degenerate d orbitals Fe's Mössbauer splittings were mostly 1.6 to 3 times too large."}, "notes": ["The gradients are for atoms at rest. Vzz is the tensor's principal value of largest size. A coupling is the size of eQVzz/h, for the isotope's tabulated quadrupole moment Q (Stone, IAEA, INDC(NDS)-0833, 2021). A site's number counts its element's sites in the structure's order.", "Spin–orbit coupling is left out, which can move the gradients at and beside Tl. In our tests it moved some heavy elements' by next to nothing, and Bi's in Bi₂Se₃ by over half.", "We haven't compared a gradient at Tl with measurement, so the known error doesn't cover it.", "The remaining notes are on the crystal's structure and ground state.", "In our tests on oxides, the gap in r²SCAN with a U missed measured ones by 0.5 eV on average, and was about as often too wide as too narrow.", "r²SCAN+U can choose the wrong magnetic order, or give one to a crystal that really has none."], "caution": "Some of these results are doubtful; see the notes after them.", "values": {"sites": {"La": {"Vzz_1e21_V_per_m2": -13.1, "asymmetry": 0.25, "Vzz_axis": "at 67° to its shortest bond (to O)", "isotope": "139La", "quadrupole_coupling_size_MHz": 65.3, "highest_NQR_line_MHz": 13.9}, "Fe": {"Vzz_1e21_V_per_m2": -1.38, "asymmetry": 0.99}, "Tl": {"Vzz_1e21_V_per_m2": 4.33, "asymmetry": 0.88}, "O1": {"Vzz_1e21_V_per_m2": 6.25, "asymmetry": 0.1, "isotope": "17O", "quadrupole_coupling_size_MHz": 3.87, "highest_NQR_line_MHz": 1.16}, "O2": {"Vzz_1e21_V_per_m2": 6.66, "asymmetry": 0.22, "isotope": "17O", "quadrupole_coupling_size_MHz": 4.12, "highest_NQR_line_MHz": 1.23}, "O3": {"Vzz_1e21_V_per_m2": 6.48, "asymmetry": 0.26, "isotope": "17O", "quadrupole_coupling_size_MHz": 4.01, "highest_NQR_line_MHz": 1.19}}}, "structure": {"cell": {"a": 5.682, "b": 5.918, "c": 9.973, "beta": 124.97}, "sites": [["La", "4e", 0.2661, 0.0558, 0.7508], ["Fe", "2a", 0, 0, 0], ["Tl", "2d", 0.5, 0, 0.5], ["O", "4e", 0.1253, 0.0426, 0.2346], ["O", "4e", 0.2442, 0.7127, 0.0616], ["O", "4e", 0.3424, 0.185, 0.0538]], "relaxed_in": "r²SCAN+U (U = 2.5 eV on Fe)", "starting_structure": "a guess, made by putting other elements into a known structure and scaling its cell"}, "ground_state": {"method": "r²SCAN+U", "program": "dft", "energy_above_hull_meV_per_atom": 50, "magnetic_order": "antiferromagnetic"}, "notes_on_the_results": {"notes": ["The gradients are those of the magnetic state, whose order, uneven filling of the orbitals or slight distortion can give a site a gradient or an asymmetry that the structure's symmetry forbids. Where it makes a site's atoms differ, the largest is given. Vzz runs from +6.38 to +6.66 at O2 and from +6.20 to +6.48 at O3. An NQR line leaves out the hyperfine field of that order, which would split it.", "Where the asymmetry is near 1, Vzz's sign and axis say little."]}, "run_times": {"this_property": ["r²SCAN+U single point with electric field gradients (40 atoms, 90 k-points, spin-polarised): 69 s on 16 vCPUs (Intel Xeon)."]}}